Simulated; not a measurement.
{"series": "dissociative adsorption, as the site changes (reaction: SiH₃CH₃(g) → SiH₂CH₃* + H*; crystal: Si; face: (001)-2×1 with rebonded SB steps; cover of the other sites: none)", "what_changes": "the site", "about": "These values are gathered from the members' own records, and the series may have further members that aren't given here. A pair of members is compared in the methods that have both. The methods disagree on it if two put it in opposite orders, each by more than any stated margin, and it's otherwise too close to tell if one is within that margin. Signs are counted likewise. A percentage is null where the mean size is within the margin. Agreement between methods doesn't show that they're right.", "quantities": [{"quantity": "the barrier from the lowest earlier minimum on the surface to the saddle, in eV", "methods_and_checks": ["Plane-wave PAW DFT on slabs in the DFT code, with no zero-point terms. A learned potential proposed the structures, r²SCAN+rVV10 converged them, and any other method is a single point on those. This sort of step missed our check against measurements. Against 3 measured activation energies of hydrides' and HCl's sticking on Si(001) and Ge(001), with zero-point terms added and the lowest of our mechanisms for each, r²SCAN+rVV10 was off by 0.33 eV on average (98% of their mean size), and too low in each. On the same structures the error was 0.26 eV (77%) in HSE06-D3(BJ), 0.21 eV (62%) in rev-vdW-DF2, 0.19 eV (57%) in RPBE. An apparent activation energy of sticking is only a rough measure of the saddle's energy from the gas. RPBE has no dispersion term, so can put a state that dispersion binds, as it does a large adsorbed molecule, far too high. The methods' agreement is therefore also counted without it."], "members": [{"member": "at the two atoms of the upper terrace's last dimer (bare Si and bare Si)", "note": "Its own record lists a doubt.", "r²SCAN+rVV10": 0.21, "HSE06-D3(BJ)": 0.21, "rev-vdW-DF2": 0.27, "RPBE": 0.25}, {"member": "at two neighbouring rebonded atoms at a step's foot (bare Si and bare Si)", "note": "Its own record lists a doubt.", "r²SCAN+rVV10": 0.29, "HSE06-D3(BJ)": 0.36, "rev-vdW-DF2": 0.3, "RPBE": 0.21}], "agreement": {"margin": 0.03, "all methods but RPBE": {"on_each_member's_sign": {"agree": 2, "disagree": 0}, "on_each_pair's_order": {"agree": 0, "disagree": 0, "too_close_to_tell": 1}}, "all methods": {"on_each_member's_sign": {"agree": 2, "disagree": 0}, "on_each_pair's_order": {"agree": 0, "disagree": 1}}, "HSE06-D3(BJ) against r²SCAN+rVV10": {"on_each_member's_sign": {"agree": 2, "disagree": 0}, "on_each_pair's_order": {"agree": 1, "disagree": 0}, "mean_difference": 0.035, "mean_absolute_difference_as_percent_of_the_mean_size": 14.0, "mean_absolute_difference_in_changes_between_members_as_percent_of_their_mean_size": 87.5}, "rev-vdW-DF2 against r²SCAN+rVV10": {"on_each_member's_sign": {"agree": 2, "disagree": 0}, "on_each_pair's_order": {"agree": 0, "disagree": 0, "too_close_to_tell": 1}, "mean_difference": 0.035, "mean_absolute_difference_as_percent_of_the_mean_size": 14.0, "mean_absolute_difference_in_changes_between_members_as_percent_of_their_mean_size": 62.5}, "RPBE against r²SCAN+rVV10": {"on_each_member's_sign": {"agree": 2, "disagree": 0}, "on_each_pair's_order": {"agree": 0, "disagree": 1}, "mean_difference": -0.02, "mean_absolute_difference_as_percent_of_the_mean_size": 24.0, "mean_absolute_difference_in_changes_between_members_as_percent_of_their_mean_size": 150.0}}}, {"quantity": "the largest rise on the whole way from the reactants to the products, any desorption included, in eV", "methods_and_checks": ["Plane-wave PAW DFT on slabs in the DFT code, with no zero-point terms. A learned potential proposed the structures, r²SCAN+rVV10 converged them, and any other method is a single point on those. This sort of step missed our check against measurements. Against 3 measured activation energies of hydrides' and HCl's sticking on Si(001) and Ge(001), with zero-point terms added and the lowest of our mechanisms for each, r²SCAN+rVV10 was off by 0.33 eV on average (98% of their mean size), and too low in each. On the same structures the error was 0.26 eV (77%) in HSE06-D3(BJ), 0.21 eV (62%) in rev-vdW-DF2, 0.19 eV (57%) in RPBE. An apparent activation energy of sticking is only a rough measure of the saddle's energy from the gas. RPBE has no dispersion term, so can put a state that dispersion binds, as it does a large adsorbed molecule, far too high. The methods' agreement is therefore also counted without it."], "members": [{"member": "at the two atoms of the upper terrace's last dimer (bare Si and bare Si)", "note": "Its own record lists a doubt.", "r²SCAN+rVV10": 0.21, "HSE06-D3(BJ)": 0.21, "rev-vdW-DF2": 0.27, "RPBE": 0.28}, {"member": "at two neighbouring rebonded atoms at a step's foot (bare Si and bare Si)", "note": "Its own record lists a doubt.", "r²SCAN+rVV10": 0.29, "HSE06-D3(BJ)": 0.36, "rev-vdW-DF2": 0.3, "RPBE": 0.21}], "agreement": {"margin": 0.03, "all methods but RPBE": {"on_each_member's_sign": {"agree": 2, "disagree": 0}, "on_each_pair's_order": {"agree": 0, "disagree": 0, "too_close_to_tell": 1}}, "all methods": {"on_each_member's_sign": {"agree": 2, "disagree": 0}, "on_each_pair's_order": {"agree": 0, "disagree": 1}}, "HSE06-D3(BJ) against r²SCAN+rVV10": {"on_each_member's_sign": {"agree": 2, "disagree": 0}, "on_each_pair's_order": {"agree": 1, "disagree": 0}, "mean_difference": 0.035, "mean_absolute_difference_as_percent_of_the_mean_size": 14.0, "mean_absolute_difference_in_changes_between_members_as_percent_of_their_mean_size": 87.5}, "rev-vdW-DF2 against r²SCAN+rVV10": {"on_each_member's_sign": {"agree": 2, "disagree": 0}, "on_each_pair's_order": {"agree": 0, "disagree": 0, "too_close_to_tell": 1}, "mean_difference": 0.035, "mean_absolute_difference_as_percent_of_the_mean_size": 14.0, "mean_absolute_difference_in_changes_between_members_as_percent_of_their_mean_size": 62.5}, "RPBE against r²SCAN+rVV10": {"on_each_member's_sign": {"agree": 2, "disagree": 0}, "on_each_pair's_order": {"agree": 0, "disagree": 1}, "mean_difference": -0.005, "mean_absolute_difference_as_percent_of_the_mean_size": 30.0, "mean_absolute_difference_in_changes_between_members_as_percent_of_their_mean_size": 187.5}}}, {"quantity": "the saddle's energy from the gas, in eV", "methods_and_checks": ["Plane-wave PAW DFT on slabs in the DFT code, with no zero-point terms. A learned potential proposed the structures, r²SCAN+rVV10 converged them, and any other method is a single point on those. This sort of step missed our check against measurements. Against 3 measured activation energies of hydrides' and HCl's sticking on Si(001) and Ge(001), with zero-point terms added and the lowest of our mechanisms for each, r²SCAN+rVV10 was off by 0.33 eV on average (98% of their mean size), and too low in each. On the same structures the error was 0.26 eV (77%) in HSE06-D3(BJ), 0.21 eV (62%) in rev-vdW-DF2, 0.19 eV (57%) in RPBE. An apparent activation energy of sticking is only a rough measure of the saddle's energy from the gas. RPBE has no dispersion term, so can put a state that dispersion binds, as it does a large adsorbed molecule, far too high. The methods' agreement is therefore also counted without it."], "members": [{"member": "at the two atoms of the upper terrace's last dimer (bare Si and bare Si)", "note": "Its own record lists a doubt.", "r²SCAN+rVV10": -0.2, "HSE06-D3(BJ)": -0.33, "rev-vdW-DF2": -0.1, "RPBE": 0.28}, {"member": "at two neighbouring rebonded atoms at a step's foot (bare Si and bare Si)", "note": "Its own record lists a doubt.", "r²SCAN+rVV10": -0.4, "HSE06-D3(BJ)": -0.49, "rev-vdW-DF2": -0.33, "RPBE": 0.18}], "agreement": {"margin": 0.03, "all methods but RPBE": {"on_each_member's_sign": {"agree": 2, "disagree": 0}, "on_each_pair's_order": {"agree": 1, "disagree": 0}}, "all methods": {"on_each_member's_sign": {"agree": 0, "disagree": 2}, "on_each_pair's_order": {"agree": 1, "disagree": 0}}, "HSE06-D3(BJ) against r²SCAN+rVV10": {"on_each_member's_sign": {"agree": 2, "disagree": 0}, "on_each_pair's_order": {"agree": 1, "disagree": 0}, "mean_difference": -0.11, "mean_absolute_difference_as_percent_of_the_mean_size": 36.7, "mean_absolute_difference_in_changes_between_members_as_percent_of_their_mean_size": 20.0}, "rev-vdW-DF2 against r²SCAN+rVV10": {"on_each_member's_sign": {"agree": 2, "disagree": 0}, "on_each_pair's_order": {"agree": 1, "disagree": 0}, "mean_difference": 0.085, "mean_absolute_difference_as_percent_of_the_mean_size": 28.3, "mean_absolute_difference_in_changes_between_members_as_percent_of_their_mean_size": 15.0}, "RPBE against r²SCAN+rVV10": {"on_each_member's_sign": {"agree": 0, "disagree": 2}, "on_each_pair's_order": {"agree": 1, "disagree": 0}, "mean_difference": 0.53, "mean_absolute_difference_as_percent_of_the_mean_size": 176.7, "mean_absolute_difference_in_changes_between_members_as_percent_of_their_mean_size": 50.0}}}, {"quantity": "the adsorption energy, in eV", "methods_and_checks": ["Plane-wave PAW DFT on slabs in the DFT code, with no zero-point terms. A learned potential proposed the structures, r²SCAN+rVV10 converged them, and any other method is a single point on those. This sort of step missed our check against measurements. Against 3 measured activation energies of hydrides' and HCl's sticking on Si(001) and Ge(001), with zero-point terms added and the lowest of our mechanisms for each, r²SCAN+rVV10 was off by 0.33 eV on average (98% of their mean size), and too low in each. On the same structures the error was 0.26 eV (77%) in HSE06-D3(BJ), 0.21 eV (62%) in rev-vdW-DF2, 0.19 eV (57%) in RPBE. An apparent activation energy of sticking is only a rough measure of the saddle's energy from the gas. RPBE has no dispersion term, so can put a state that dispersion binds, as it does a large adsorbed molecule, far too high. The methods' agreement is therefore also counted without it."], "members": [{"member": "at the two atoms of the upper terrace's last dimer (bare Si and bare Si)", "note": "Its own record lists a doubt.", "r²SCAN+rVV10": -0.41, "HSE06-D3(BJ)": -0.54, "rev-vdW-DF2": -0.37, "RPBE": 0.04}, {"member": "at two neighbouring rebonded atoms at a step's foot (bare Si and bare Si)", "note": "Its own record lists a doubt.", "r²SCAN+rVV10": -0.69, "HSE06-D3(BJ)": -0.84, "rev-vdW-DF2": -0.63, "RPBE": -0.03}], "agreement": {"margin": 0.03, "all methods but RPBE": {"on_each_member's_sign": {"agree": 2, "disagree": 0}, "on_each_pair's_order": {"agree": 1, "disagree": 0}}, "all methods": {"on_each_member's_sign": {"agree": 0, "disagree": 1, "too_close_to_tell": 1}, "on_each_pair's_order": {"agree": 1, "disagree": 0}}, "HSE06-D3(BJ) against r²SCAN+rVV10": {"on_each_member's_sign": {"agree": 2, "disagree": 0}, "on_each_pair's_order": {"agree": 1, "disagree": 0}, "mean_difference": -0.14, "mean_absolute_difference_as_percent_of_the_mean_size": 25.5, "mean_absolute_difference_in_changes_between_members_as_percent_of_their_mean_size": 7.1}, "rev-vdW-DF2 against r²SCAN+rVV10": {"on_each_member's_sign": {"agree": 2, "disagree": 0}, "on_each_pair's_order": {"agree": 1, "disagree": 0}, "mean_difference": 0.05, "mean_absolute_difference_as_percent_of_the_mean_size": 9.1, "mean_absolute_difference_in_changes_between_members_as_percent_of_their_mean_size": 7.1}, "RPBE against r²SCAN+rVV10": {"on_each_member's_sign": {"agree": 0, "disagree": 1, "too_close_to_tell": 1}, "on_each_pair's_order": {"agree": 1, "disagree": 0}, "mean_difference": 0.555, "mean_absolute_difference_as_percent_of_the_mean_size": 100.9, "mean_absolute_difference_in_changes_between_members_as_percent_of_their_mean_size": 75.0}}}, {"quantity": "the reaction energy, in eV", "methods_and_checks": ["Plane-wave PAW DFT on slabs in the DFT code, with no zero-point terms. A learned potential proposed the structures, r²SCAN+rVV10 converged them, and any other method is a single point on those. This sort of step missed our check against measurements. Against 3 measured activation energies of hydrides' and HCl's sticking on Si(001) and Ge(001), with zero-point terms added and the lowest of our mechanisms for each, r²SCAN+rVV10 was off by 0.33 eV on average (98% of their mean size), and too low in each. On the same structures the error was 0.26 eV (77%) in HSE06-D3(BJ), 0.21 eV (62%) in rev-vdW-DF2, 0.19 eV (57%) in RPBE. An apparent activation energy of sticking is only a rough measure of the saddle's energy from the gas. RPBE has no dispersion term, so can put a state that dispersion binds, as it does a large adsorbed molecule, far too high. The methods' agreement is therefore also counted without it."], "members": [{"member": "at the two atoms of the upper terrace's last dimer (bare Si and bare Si)", "note": "Its own record lists a doubt.", "r²SCAN+rVV10": -2.19, "HSE06-D3(BJ)": -2.3, "rev-vdW-DF2": -1.98, "RPBE": -1.64}, {"member": "at two neighbouring rebonded atoms at a step's foot (bare Si and bare Si)", "note": "Its own record lists a doubt.", "r²SCAN+rVV10": -2.58, "HSE06-D3(BJ)": -2.69, "rev-vdW-DF2": -2.31, "RPBE": -1.78}], "agreement": {"margin": 0.03, "all methods but RPBE": {"on_each_member's_sign": {"agree": 2, "disagree": 0}, "on_each_pair's_order": {"agree": 1, "disagree": 0}}, "all methods": {"on_each_member's_sign": {"agree": 2, "disagree": 0}, "on_each_pair's_order": {"agree": 1, "disagree": 0}}, "HSE06-D3(BJ) against r²SCAN+rVV10": {"on_each_member's_sign": {"agree": 2, "disagree": 0}, "on_each_pair's_order": {"agree": 1, "disagree": 0}, "mean_difference": -0.11, "mean_absolute_difference_as_percent_of_the_mean_size": 4.6, "mean_absolute_difference_in_changes_between_members_as_percent_of_their_mean_size": 0.0}, "rev-vdW-DF2 against r²SCAN+rVV10": {"on_each_member's_sign": {"agree": 2, "disagree": 0}, "on_each_pair's_order": {"agree": 1, "disagree": 0}, "mean_difference": 0.24, "mean_absolute_difference_as_percent_of_the_mean_size": 10.1, "mean_absolute_difference_in_changes_between_members_as_percent_of_their_mean_size": 15.4}, "RPBE against r²SCAN+rVV10": {"on_each_member's_sign": {"agree": 2, "disagree": 0}, "on_each_pair's_order": {"agree": 1, "disagree": 0}, "mean_difference": 0.675, "mean_absolute_difference_as_percent_of_the_mean_size": 28.3, "mean_absolute_difference_in_changes_between_members_as_percent_of_their_mean_size": 64.1}}}]}